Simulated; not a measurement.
{"formula": "YScAu2Sn2", "space_group": "Pm", "property": "relaxed structure and formation energy", "method": {"name": "r²SCAN", "program": "our DFT code", "known_error": "On alloys and other crystals with few anions or none in our tests, it missed measured formation enthalpies by 0.05 eV per atom and volumes by 1.5% on average. Its competing phases and elements may have used any of our builds. Put on one zero, their energies agreed within 0.13 meV per atom in nine of ten, but about one magnetic run in fifty ended in another state."}, "notes": ["A learned potential took the relaxation's first steps, and DFT finished it. No distortion of lower symmetry was looked for, except any that an order of spins or orbitals brings, so the crystal may be unstable against one.", "The hull is built from a list of measured and predicted phases of these elements, in the same method. Most of those were relaxed by a learned potential and then loosely by DFT, which in a few left the potential's cell as it was.", "In our tests the cohesive energies of 22 transition metals missed by 0.4 eV per atom on average, and a compound carries its elements' errors in proportion.", "A label such as Y1 counts that element's sites, in the structure's order.", "Our list of phases has no other structure of this formula, so none was compared.", "In an intermetallic compound, boride, carbide or silicide of a transition metal, the gap in r²SCAN can be too wide as well as too narrow.", "With spin–orbit coupling a gap in r²SCAN is usually too narrow, so it needn't be nearer the real one than the gap without."], "caution": "Some of these results are doubtful; see the notes after them.", "values": {"formation_energy_eV_per_atom": -0.897, "energy_above_hull_meV_per_atom": 10, "cohesive_energy_eV_per_atom": 4.48, "band_gap_eV": 0.17, "gap_is_direct": false, "least_direct_gap_eV": 0.19, "density_g_per_cm3": 8.9, "volume_Å3_per_atom": 23.79, "magnetic_order": "none", "formation_energy_with_spin_orbit_eV_per_atom": -0.926, "band_gap_with_spin_orbit_eV": 0.0, "states_at_fermi_level_with_spin_orbit_per_eV_per_atom": 0.018, "dimensions_of_bonding": 3, "is_polar": true, "nearest_neighbours_Å": {"Au–Sn": 2.77, "Sc–Au": 2.78, "Y–Au": 2.86}, "neighbours": {"Y1, Y2, Y3 and Y4": "4 Au at 2.86 to 2.92 Å and 6 Sn at 3.24 to 3.38 Å", "Sc1, Sc2, Sc3 and Sc4": "4 Au at 2.78 to 2.83 Å and 6 Sn at 3.23 to 3.32 Å", "Au1": "4 Y (1 at 2.86, 2 at 2.87 and 1 at 2.88 Å) and 4 Sn (3 at 2.89 and 1 at 2.92 Å)", "Au2, Au4 and Au8": "4 Sn at 2.77 to 2.85 Å, 3 Sc at 2.82 to 2.83 Å and 1 Y at 2.91 to 2.92 Å", "Au3, Au5 and Au7": "4 Sn at 2.79 to 2.90 Å, 2 Sc at 2.79 to 2.82 Å and 2 Y at 2.89 to 2.91 Å", "Au6": "1 Sc at 2.78 Å, 4 Sn (2 at 2.84, 1 at 2.86 and 1 at 2.98 Å) and 3 Y (2 at 2.87 and 1 at 2.89 Å)", "Sn1 and Sn6": "4 Au at 2.77 to 2.86 Å, 2 Y at 3.24 to 3.32 Å and 4 Sc at 3.23 to 3.32 Å", "Sn2": "4 Au (1 at 2.79, 2 at 2.84 and 1 at 2.89 Å), 2 Sc at 3.28 Å and 4 Y (1 at 3.30, 1 at 3.31 and 2 at 3.32 Å)", "Sn3": "4 Au (2 at 2.77 and 2 at 2.81 Å), 5 Sc (1 at 3.24 and 4 at 3.29 Å) and 1 Y at 3.30 Å", "Sn4": "4 Au (1 at 2.81, 2 at 2.85 and 1 at 2.92 Å), 3 Sc (1 at 3.25 and 2 at 3.26 Å) and 3 Y (2 at 3.31 and 1 at 3.38 Å)", "Sn5": "4 Au (1 at 2.88 and 3 at 2.89 Å), 1 Sc at 3.24 Å and 5 Y (4 at 3.30 and 1 at 3.38 Å)", "Sn7": "4 Au at 2.90 Å, 4 Y (2 at 3.28 and 2 at 3.29 Å) and 2 Sc at 3.31 and 3.32 Å", "Sn8": "4 Au (1 at 2.84, 2 at 2.85 and 1 at 2.98 Å), 3 Sc (1 at 3.24 and 2 at 3.27 Å) and 3 Y (1 at 3.30 and 2 at 3.32 Å)"}, "lowest_mixture_of_other_formulas": [{"formula": "ScAuSn", "space_group": "F-43m", "share_of_atoms": 0.5, "formation_energy_eV_per_atom": -0.852, "structure_is_from": "the Materials Project"}, {"formula": "YAuSn", "space_group": "F-43m", "share_of_atoms": 0.5, "formation_energy_eV_per_atom": -0.963, "structure_is_by_analogy": true}], "energy_above_that_mixture_meV_per_atom": 10}, "structure": {"cell": {"a": 9.316, "b": 4.655, "c": 13.965, "beta": 109.42}, "sites": [["Y", "1a", 0, 0, 0], ["Y", "1a", 0.2497, 0, 0.4976], ["Y", "1a", 0.5022, 0, 0.9997], ["Y", "1b", 0.1238, 0.5, 0.7467], ["Sc", "1a", 0.7481, 0, 0.4965], ["Sc", "1b", 0.376, 0.5, 0.2495], ["Sc", "1b", 0.6262, 0.5, 0.747], ["Sc", "1b", 0.8754, 0.5, 0.2502], ["Au", "1a", 0.1871, 0, 0.8736], ["Au", "1a", 0.4412, 0, 0.3702], ["Au", "1a", 0.6862, 0, 0.8673], ["Au", "1a", 0.9305, 0, 0.3711], ["Au", "1b", 0.0658, 0.5, 0.132], ["Au", "1b", 0.3221, 0.5, 0.6254], ["Au", "1b", 0.5677, 0.5, 0.1312], ["Au", "1b", 0.8043, 0.5, 0.6183], ["Sn", "1a", 0.126, 0, 0.2513], ["Sn", "1a", 0.3791, 0, 0.7483], ["Sn", "1a", 0.6263, 0, 0.2504], ["Sn", "1a", 0.8691, 0, 0.7431], ["Sn", "1b", 0.2525, 0.5, 0.0034], ["Sn", "1b", 0.5018, 0.5, 0.4947], ["Sn", "1b", 0.7509, 0.5, 0.9988], ["Sn", "1b", 0.9946, 0.5, 0.4959]], "relaxed_in": "r²SCAN", "before_relaxation": {"source": "a calculated one from the Open Quantum Materials Database", "space_group": "Pm", "cell": {"a": 9.367, "b": 4.681, "c": 14.044, "beta": 109.42}, "sites": [["Y", "1a", 0, 0, 0], ["Y", "1a", 0.2496, 0, 0.4974], ["Y", "1a", 0.5021, 0, 0.9997], ["Y", "1b", 0.1237, 0.5, 0.7465], ["Sc", "1a", 0.7487, 0, 0.4968], ["Sc", "1b", 0.3763, 0.5, 0.2497], ["Sc", "1b", 0.6261, 0.5, 0.7472], ["Sc", "1b", 0.8757, 0.5, 0.2501], ["Au", "1a", 0.1871, 0, 0.8736], ["Au", "1a", 0.4417, 0, 0.3704], ["Au", "1a", 0.6861, 0, 0.8675], ["Au", "1a", 0.9308, 0, 0.371], ["Au", "1b", 0.066, 0.5, 0.1317], ["Au", "1b", 0.3217, 0.5, 0.625], ["Au", "1b", 0.5677, 0.5, 0.1311], ["Au", "1b", 0.8043, 0.5, 0.6185], ["Sn", "1a", 0.1265, 0, 0.2513], ["Sn", "1a", 0.3786, 0, 0.7482], ["Sn", "1a", 0.6265, 0, 0.2504], ["Sn", "1a", 0.8695, 0, 0.7434], ["Sn", "1b", 0.2526, 0.5, 0.0033], ["Sn", "1b", 0.5018, 0.5, 0.4947], ["Sn", "1b", 0.7509, 0.5, 0.9989], ["Sn", "1b", 0.995, 0.5, 0.496]]}}, "notes_on_the_results": {"notes": ["The values with spin–orbit coupling rest on a further run, with no atom moved. All the others leave it out. In our tests on six compounds, our DFT code and VASP differed by 0.01 eV per atom on average in the coupling's effect on the formation energy. The states at the Fermi level that it has with the coupling are averaged over about 0.1 eV, and the mesh of k-points doesn't resolve so few.", "With a gap as narrow as this crystal's, r²SCAN can put the wrong valley lowest, as it does in Ge.", "The formation energy is relative to hcp Y (ferromagnetic in r²SCAN, unlike the real metal; the moments lower that metal by about 40 meV per Y atom), hcp Sc (ferromagnetic in r²SCAN, unlike the real metal; the moments lower that metal by about 40 meV per Sc atom), fcc Au and grey Sn.", "The YAuSn in the mixture lies 51 meV per atom below a measured form, which is in space group P6_3mc (COD 1510305).", "No moments survive from a start with parallel spins.", "The band gap is indirect, from Γ to the zone-boundary point k = (0, 0.5, 0.5). The least direct gap lies at Γ. Here k is in the reciprocal axes of the conventional cell.", "With spin–orbit coupling any gap is at most 0.03 eV."]}, "run_times": {"relaxation_and_ground_state": ["The learned potential PET-MAD, first guess at the structure, which DFT may not use (24 atoms): 9 s on 4 vCPUs (AMD EPYC).", "Our DFT code, r²SCAN single point, 4 runs (24 atoms): from 17 s (18 k-points, spin-polarised) to 45 s (96 k-points) on 16 vCPUs, summing to 1.9 min.", "Our DFT code, r²SCAN single point, 2 runs (24 atoms, 24 k-points): 40 s (light settings) and 64 s on 4 vCPUs (Intel Xeon).", "Our DFT code, r²SCAN relaxation (24 atoms, 48 k-points, 4 steps): 37 s on 16 vCPUs (Intel Xeon).", "Our DFT code, r²SCAN single point with band energies, 3 runs (24 atoms, 48 k-points): from 47 s (bands at 26 k-points) to 69 s (bands at 25 k-points) on 16 vCPUs (Intel Xeon), summing to 2.9 min.", "Our DFT code, r²SCAN+SOC single point with band energies (24 atoms, 24 k-points, bands at 14 k-points): 2.3 min on 16 vCPUs (Intel Xeon).", "Our DFT code, r²SCAN+SOC single point with density of states (24 atoms, 50 k-points, 400-point k-mesh for the density of states): 36 min on 16 vCPUs (Intel Xeon).", "Together these used 12 vCPU-hours."]}}